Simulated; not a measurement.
{"formula": "Sr5V3O12F", "space_group": "P6_3/m", "property": "point defect", "of": {"defect": "F vacancy"}, "method": {"name": "r²SCAN supercell at one k-point, searched from several starting structures in PBEsol, corrected for its size, and set against HSE06's band edges", "program": "VASP 6.6.1, with our DFT code for the band edges and the permittivity, and pydefect 0.10.1 for the correction", "known_error": "Seven anion vacancies' levels were 0.6 eV from measured ones on average; formation energies were 0.5 eV off for Schottky and Frenkel pairs, nearly all in halides, and a like calculation of neutral oxygen vacancies was 0.8 eV off."}, "notes": ["Charges from +1 to −1 were calculated, in a supercell of 84 atoms whose images lie 10.0 Å apart. There, at one mean-value k-point, away from Γ, VASP relaxed six defect structures with PBEsol, and then, with r²SCAN, the best at each charge that the defect held. A relaxation stops, often at its first step in the second functional, once it is predicted to gain under 4 meV more in the first or 8 meV in the second, and that gain is counted. One that runs out of steps may have up to 50 meV left. The size correction (after Kumagai and Oba) uses a static permittivity of 8.3 to 10.6 by axis.", "In such a compound of V, HSE06's gap may be too wide as well as too narrow, and the levels' depths err with it. The edges' error also passes into the formation energies of charged states, and of those with a shallow or localised carrier.", "The remaining notes are on the crystal's structure and ground state.", "In our tests on thirteen oxides of pentavalent V, the gap in r²SCAN was from 13% narrower than the measured one to 30% wider, and more often wider."], "caution": "Some of these results are doubtful; see the notes after them.", "values": {"host_band_gap_eV": 5.66, "stable_charges": [1, 0], "further_charges_may_be_stable": true, "transition_levels": [{"charges": "+1/0", "above_valence_band_eV": 4.69, "below_conduction_band_eV": 0.97}], "formation_energy_with_fermi_level_at_valence_band_top_eV": {"+1": -3.9, "0": 0.79}, "formation_energy_with_fermi_level_in_mid_gap_eV": -1.07, "growth_for_these_energies": {"favours_the_defect": "most", "chemical_potentials_from_elements_at_0_K_eV": {"F": -5.86}, "in_equilibrium_with": ["solid Sr₃V₂O₈ from the Materials Project", "solid Sr₂VO₄ from the Materials Project"]}, "opposite_growth": {"chemical_potentials_from_elements_at_0_K_eV": {"F": -3.12}, "in_equilibrium_with": ["O₂ gas at 1000 K and 1 bar", "solid SrF₂ from the Materials Project", "solid Sr₂V₂O₇ from the Materials Project"], "adds_to_formation_energy_eV": 2.74}, "unpaired_electrons": {"+1": 0, "0": 1}, "capture_of_a_carrier": {"charge_before": 0, "captures": "hole", "zero_phonon_line_eV": 4.69, "relaxation_energy_eV": 0.52, "mean_phonon_energy_meV": 83, "huang_rhys_factor": 6.2, "classical_barrier_to_nonradiative_capture_eV": 8.45, "emission_peak_if_radiative_eV": 4.18, "emission_width_at_300_K_eV": 0.51}}, "structure": {"cell": {"a": 10.008, "c": 7.43}, "sites": [["Sr", "4f", "1/3", "2/3", 0.0011], ["Sr", "6h", 0.0097, 0.2494, 0.25], ["V", "6h", 0.3991, 0.3678, 0.25], ["O", "6h", 0.1656, 0.6825, 0.25], ["O", "6h", 0.5297, 0.1268, 0.25], ["O", "12i", 0.0918, 0.3411, 0.5675], ["F", "2a", 0, 0, 0.25]], "relaxed_in": "r²SCAN", "starting_structure": "a calculated one from the Materials Project"}, "ground_state": {"method": "r²SCAN", "program": "our DFT code", "energy_above_hull_meV_per_atom": 0, "magnetic_order": "none"}, "notes_on_the_results": {"notes": ["Aligned by the mean electrostatic potential, HSE06's valence-band top lies 0.70 eV below r²SCAN's, and its conduction-band bottom 0.58 eV above r²SCAN's, whose gap is 4.38 eV with the supercell's settings. Unless it is said below, a deep level stays put while those edges move, so its depth changes by that edge's shift.", "At a charge of +1, its 3 nearest Sr (at first 2.45 Å away) move about 0.25 Å outwards. At a charge of 0, with one unpaired electron and 82% of the atoms' spin on three V, its 3 nearest Sr (at first 2.45 Å away) move about 0.25 Å outwards.", "At a charge of 0 the defect can capture a hole from the valence-band top, which frees 4.69 eV. The atoms then move, by 1.1 amu^½ Å in mass-weighted distance, and give 0.52 eV to phonons, so the emission peaks at 4.18 eV. Of that relaxation, 0.31 eV is the correction for the cell's size, mostly for the ions' polarisation beyond it. The motion and its forces are only those within the cell. By the forces that set off that motion, the phonons' mean energy is 83 meV, and so the Huang–Rhys factor is 6.2. That makes the band 0.49 eV wide at half its height in the cold, and 0.51 eV at 300 K. The two states' parabolas cross 8.4 eV up, which is the classical barrier to capture without light. Any error in HSE06's gap passes into these energies. Stiff modes rule the phonons' mean energy, so the Huang–Rhys factor is a lower bound. The hole is taken from its band's edge, though by this method it first traps itself in this crystal, by 0.60 eV, which would lower the zero-phonon line by as much. In our tests in GaN, this method's emission peaks were 0.15 to 0.9 eV too low.", "These further numbers aren't settled. A state at a charge of −1 isn't counted, since a carrier is too loosely held for this method to be trusted on its energy. If it is counted, then by r²SCAN's own states, at +1, 0 and −1, (0/−1) lies 0.10 eV below the conduction-band bottom. A carrier in a wide orbital is counted from its band edge there, and moves with it from r²SCAN to HSE06. The energy of so spread an electron depends on the cell. At its one k-point, the perfect crystal's lowest empty level lies 0.00 eV above the conduction-band bottom.", "F₂ and O₂ are taken as no richer than at 1000 K and 1 bar, and all else is at 0 K. With the Fermi level less than 3.90 eV above the valence-band top its energy is below zero, so it would form until it had pushed the Fermi level back."]}, "run_times": {"this_property": ["Our DFT code, r²SCAN single point (42 atoms, 3×3×3 k-mesh): 19 s on 4 vCPUs (AMD EPYC).", "Our DFT code, HSE06 single point with band energies (42 atoms, 12 k-points, bands at 6 k-points): 4.7 min on 16 vCPUs (AMD EPYC).", "Our DFT code, r²SCAN single point with band energies (42 atoms, 36 k-points, bands at 4 k-points): 13 s on 16 vCPUs (AMD EPYC).", "Our DFT code, r²SCAN DFPT Γ-point phonons, permittivity and Born charges with their ground state (42 atoms, 3×3×3 k-mesh, further k-points of its own for the field's response): 3.0 min on 16 vCPUs (AMD EPYC).", "pydefect, finite-size charge corrections, 8 runs: 2 to 3 s each on 4 vCPUs (AMD EPYC), summing to 19 s.", "Its runs, timed or not, include those on the perfect crystal, and any on an element, but not those behind its hull of competing phases."]}}